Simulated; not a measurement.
{"formula": "Cs3Nd2ErSe6", "space_group": "C2/m", "property": "effective masses", "method": {"name": "r²SCAN+rVV10 without spin–orbit coupling or phonons, as the bare bands' conductivity masses, averaged over each edge's carriers at 300 K", "program": "Our DFT code and BoltzTraP2 26.3.1", "known_error": "We have no test with 4f electrons in the core, and in our tests against HSE06 with spin–orbit coupling, r²SCAN's mean masses were 8% off for the electrons of 12 semiconductors and 13% off for the holes of nine, which were mostly too light."}, "notes": ["A carrier's mass is the harmonic mean over directions.", "The distance to the next band is the least at one k-point, among the states within 0.1 eV of the edge.", "Real 4f levels, which are left out, can lie within the gap, and then take the place of a band edge.", "Coordinates of k are in the reciprocal axes of the conventional cell.", "The remaining notes are on the crystal's structure and ground state.", "Nd and Er are calculated as trivalent, with their 4f electrons held in the core, so those moments and levels are left out. Their PAW files are pslibrary's, regenerated with an added f projector that was set by agreement with VASP.", "The gap in r²SCAN+rVV10 is usually too narrow, but the 4f levels that are left out, above all Pr's and Tb's, can really lie inside a wide gap, and make the real one narrower still."], "caution": "Some of these results are doubtful; see the notes after them.", "structure": {"cell": {"a": 7.429, "b": 12.868, "c": 8.69, "beta": 106.56}, "sites": [["Cs", "2a", 0, 0, 0], ["Cs", "4g", 0, 0.3306, 0], ["Nd", "4h", 0, 0.1664, 0.5], ["Er", "2d", 0, 0.5, 0.5], ["Se", "4i", 0.241, 0, 0.6906], ["Se", "8j", 0.2245, 0.3386, 0.6894]], "relaxed_in": "r²SCAN+rVV10", "starting_structure": "a calculated one from the Alexandria database"}, "values": {"electron_mass_mₑ": 0.49, "electron_masses_by_direction_mₑ": {"along b": 0.44, "along a": 0.45, "normal to the ab plane": 0.6}, "electron_density_of_states_mass_mₑ": 1.2, "effective_density_of_conduction_states_at_300_K_per_cm3": 3.3e+19, "conduction_bottom_at": "zone-boundary point k = (0, 1, 0)", "distance_to_the_next_conduction_band_eV": 0.47, "hole_mass_mₑ": 0.81, "hole_masses_by_direction_mₑ": {"along a": 0.58, "along b": 0.59, "normal to the ab plane": 3.8}, "hole_density_of_states_mass_mₑ": 1.5, "effective_density_of_valence_states_at_300_K_per_cm3": 4.6e+19, "valence_top_at": "Γ", "distance_to_the_next_valence_band_eV": 0.0}, "ground_state": {"method": "r²SCAN+rVV10", "program": "our DFT code", "energy_above_hull_meV_per_atom": 6, "magnetic_order_without_4f_moments": "none"}, "notes_on_the_results": {"notes": ["Two bands meet at the valence top, to within 5 meV.", "A check of the slopes at some points suggests that the interpolation makes the holes about 8% too heavy."]}, "run_times": {"this_property": ["Our DFT code, r²SCAN+rVV10 single point with band energies, 6 runs (12 atoms, 3×3×3 k-mesh): from 6 s (bands at 65 k-points) to 48 s (bands at 320 k-points) on 16 vCPUs, summing to 1.8 min.", "BoltzTraP2, band interpolation and Boltzmann transport (12 atoms, 6 bands, 635 irreducible k-points): 33 s on 4 vCPUs (AMD EPYC).", "Together these used 31 vCPU-minutes."]}}